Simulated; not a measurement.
{"reaction": "[Mg(iPr)2]2 → 2 Mg(iPr)2", "what": "Splitting the dimer of diisopropylmagnesium, in the gas", "ligands": {"iPr": "isopropyl"}, "about": "Each species is calculated as one uncharged molecule in vacuum, in its lowest form found, whatever its form in a real solid, liquid or vapour. Molecules are chosen to fill series, and some have never been made.", "series": ["Splitting the dimer of MgZ2, in the gas"], "method": {"program": "The DFT code, in Gaussian basis sets, with all electrons and scalar relativity (X2C).", "structures": "Shapes, conformers and spins were searched with the learned potential OrbMol-v2. The lowest few of each spin were then relaxed in PBE0-D3(BJ), which also gave the harmonic vibrations. That used x2c-TZVPPall on C and H, and the energies' basis on other atoms.", "energies": "Single points on those structures, each with a search for lower electronic states, in x2c-TZVPPall (quadruple zeta from K on) with added diffuse functions, and with no counterpoise correction. Open shells are unrestricted, and so is a singlet where that lowers it. Each species has the spin that is lowest in ωB97M-V, which is the main method. ωB97M(2) is a double hybrid.", "CCSD(T)": "On restricted Hartree–Fock orbitals, in x2c-TZVPPall, plus MP2's change on going to x2c-QZVPPall with added diffuse functions. Hf to Hg instead have cc-pwCVTZ-PP and cc-pwCVQZ-PP, with core potentials. The valence is correlated, with any shells just under it, and the rest is frozen. It isn't extrapolated to a complete basis.", "thermal_terms": "An ideal gas at 1 bar, of rigid rotors with PBE0-D3(BJ)'s unscaled harmonic vibrations. The entropy of modes under about 100 cm⁻¹ is damped by Grimme's formula. Only one conformer counts, so entropies and free energies of floppy molecules are rough. All the methods share these terms, and the spin–orbit shift.", "charges_and_bond_orders": "Intrinsic charges and spin populations come from the DFT code's own form of intrinsic atomic orbitals, and bond orders are Wiberg–Mayer indices in similar orbitals.", "spin_orbit_coupling": "Only degenerate radicals' first-order lowering is counted, from their PBE0 orbitals, or for a free atom from the DFT code's built-in PBE atom."}, "check_against_measurements": "This reaction counts as unchecked, as the check had too few cases like it. On 20 measured enthalpies of splitting dimers (halides of Li, Na, K, Al, Ga, In, Sn and Fe, and Al2Me6), ωB97M-V is off by a mean of 5 kJ/mol (3.1%), and passes the marks that were set beforehand.", "check_of_the_search": "Of 139 random reactions that were searched again, with 2.5 times the effort and other random starts, 0 of 263 species and 2 of 32 saddles came out over 4 kJ/mol lower. The largest fall in a barrier was 41 kJ/mol (13%). The reaction enthalpies moved by a mean of 0.1 kJ/mol (0.04%). That leaves out 1 whose repeat hadn't ended.", "products_less_reactants": {"enthalpy_at_298_K_kJ_per_mol": {"ωB97M-V": 110.3, "PBE0-D3(BJ)": 120.7, "r²SCAN-D4": 125.3, "ωB97M(2)": 105.4, "CCSD(T)": 116.7}, "agreement": "The 5 values agree on its sign. They span 20 kJ/mol, or 18% of ωB97M-V's.", "its_parts_kJ_per_mol": {"ωB97M-V electronic energy": 115.8, "spin–orbit shift": 0.0, "PBE0-D3(BJ) zero-point energy": -4.9, "heating to 298 K": -0.7}, "PBE0-D3(BJ)_entropy_at_298_K_J_per_mol_K": 195, "ωB97M-V_Gibbs_energy_at_1_bar_kJ_per_mol": {"298 K": 52, "500 K": 11, "700 K": -30}, "D3(BJ)_dispersion's_part_of_PBE0's_value_kJ_per_mol": 35.7}, "ceilings_on_the_rate": {"method": "A rough ceiling, as no path was searched: the equilibrium constant, times the rate at which the two products would rejoin if every collision of hard spheres 5 Å across did so, and at most kT/h. A barrier to rejoining, a change of spin or the need to line up makes the real rate lower, perhaps by powers of ten. It's the forward rate alone, in the high-pressure limit, so a small molecule at a reactor's pressure can be far slower, and a surface far faster. The rates aren't checked against measurements, and an error of 10 kJ/mol changes one 8-fold at 300 °C. The methods share their entropies, whose error can be tenfold too, and isn't in the spread.", "200 °C": {"log10_of_the_rate_per_s": {"ωB97M-V": 7.6, "PBE0-D3(BJ)": 6.5, "r²SCAN-D4": 6.0, "ωB97M(2)": 8.2, "CCSD(T)": 6.9}, "spread_across_methods_in_powers_of_ten": 2.2, "in_ωB97M-V": {"set_by": "the products' parting", "ΔH_kJ_per_mol": 108, "log10_of_the_prefactor_of_exp(−ΔH/RT)_per_s": 19.5}}, "300 °C": {"log10_of_the_rate_per_s": {"ωB97M-V": 9.8, "PBE0-D3(BJ)": 8.8, "r²SCAN-D4": 8.4, "ωB97M(2)": 10.2, "CCSD(T)": 9.2}, "spread_across_methods_in_powers_of_ten": 1.8, "in_ωB97M-V": {"set_by": "the products' parting", "ΔH_kJ_per_mol": 106, "log10_of_the_prefactor_of_exp(−ΔH/RT)_per_s": 19.4}}, "400 °C": {"log10_of_the_rate_per_s": {"ωB97M-V": 11.3, "PBE0-D3(BJ)": 10.4, "r²SCAN-D4": 10.1, "ωB97M(2)": 11.6, "CCSD(T)": 10.8}, "spread_across_methods_in_powers_of_ten": 1.5, "in_ωB97M-V": {"set_by": "the products' parting", "ΔH_kJ_per_mol": 105, "log10_of_the_prefactor_of_exp(−ΔH/RT)_per_s": 19.4}}}, "species": [{"species": "[Mg(iPr)2]2", "name": "diisopropylmagnesium dimer", "formula": "C12H28Mg2", "spin": "singlet", "starts_relaxed": {"by the learned potential": 72, "by DFT, until clearly higher": 3}, "in_PBE0-D3(BJ)": {"bonds_to_the_centre": [{"ligand": "iPr", "count": 2, "binds": "bridging", "distances_Å": {"Mg–C": [2.251, 2.274]}, "sum_of_those_bonds'_orders": 0.37, "ligand's_intrinsic_charge_e": -0.76}, {"ligand": "iPr", "count": 2, "distances_Å": {"Mg–C": 2.113}, "bond_order": 0.47, "relaxed_force_constant_N_per_m": 147, "ligand's_intrinsic_charge_e": -0.67}], "angles_degrees": {"C–Mg–C": [108, 123, 129]}, "distance_between_the_centres_Å": 2.663, "bond_order_between_the_centres": 0.03, "centre's_charge_e": {"intrinsic": 1.43, "Bader": 1.61}, "dipole_moment_D": 1.3, "highest_filled_level_eV": -5.73, "orbital_gap_eV": 4.91, "zero_point_energy_kJ_per_mol": 967.6, "entropy_at_298_K_J_per_mol_K": 675, "strongest_harmonic_infrared_bands_[cm⁻¹,km/mol]": [[515, 134], [2973, 351], [2985, 261], [3033, 187], [3040, 181]], "atoms_Å": "Mg 0.000 0.000 0.000; C 0.100 -2.719 0.852; C -0.412 -1.498 1.629; C -1.926 -1.343 1.442; H 0.012 -2.593 -0.236; H 1.152 -2.934 1.061; H -0.470 -3.627 1.089; H -0.275 -1.742 2.696; H -2.463 -2.272 1.673; H -2.344 -0.559 2.079; H -2.206 -1.095 0.408; C 0.162 0.823 -2.903; C -0.772 0.059 -1.966; C -1.116 -1.301 -2.564; H 0.366 1.842 -2.558; H 1.132 0.324 -3.008; H -0.249 0.909 -3.920; H -1.709 0.632 -1.906; H -1.548 -1.212 -3.572; H -1.836 -1.860 -1.959; H -0.229 -1.936 -2.668; Mg 1.179 -0.062 2.387; C 3.059 1.124 0.623; C 1.569 1.454 0.778; C 1.379 2.595 1.787; H 3.492 0.692 1.536; H 3.242 0.406 -0.181; H 3.658 2.017 0.406; H 1.250 1.866 -0.193; H 1.998 3.468 1.539; H 0.341 2.937 1.838; H 1.676 2.318 2.809; C 3.073 -1.739 3.937; C 2.275 -0.450 4.148; C 3.190 0.657 4.656; H 2.439 -2.584 3.650; H 3.831 -1.626 3.152; H 3.617 -2.044 4.843; H 1.535 -0.654 4.934; H 3.755 0.348 5.549; H 2.641 1.564 4.925; H 3.937 0.949 3.909"}}, {"species": "Mg(iPr)2", "name": "diisopropylmagnesium", "formula": "C6H14Mg", "spin": "singlet", "starts_relaxed": {"by the learned potential": 32, "by DFT, until clearly higher": 3}, "in_PBE0-D3(BJ)": {"bonds_to_the_centre": [{"ligand": "iPr", "count": 2, "distances_Å": {"Mg–C": 2.119}, "bond_order": 0.47, "relaxed_force_constant_N_per_m": 140, "ligand's_intrinsic_charge_e": -0.67}], "angles_degrees": {"C–Mg–C": [179]}, "centre's_charge_e": {"intrinsic": 1.33, "Bader": 1.51}, "dipole_moment_D": 0.43, "highest_filled_level_eV": -5.58, "orbital_gap_eV": 4.88, "zero_point_energy_kJ_per_mol": 481.4, "entropy_at_298_K_J_per_mol_K": 435, "strongest_harmonic_infrared_bands_[cm⁻¹,km/mol]": [[567, 45], [2976, 370], [2993, 56], [3045, 151], [3082, 156]], "atoms_Å": "Mg 0.000 0.000 0.000; C -2.373 -0.157 -1.913; C -1.815 0.737 -0.808; C -2.876 0.980 0.263; H -3.304 0.251 -2.335; H -2.618 -1.159 -1.544; H -1.675 -0.284 -2.746; H -1.575 1.709 -1.260; H -3.155 0.055 0.780; H -3.805 1.382 -0.168; H -2.549 1.688 1.030; C 1.535 -1.784 1.939; C 1.793 -0.748 0.847; C 2.702 0.360 1.373; H 2.473 -2.178 2.357; H 0.962 -2.643 1.579; H 0.980 -1.359 2.783; H 2.329 -1.255 0.032; H 2.227 0.932 2.178; H 2.987 1.077 0.597; H 3.635 -0.043 1.793"}}], "notes_on_the_results": {"remarks": ["The dimer is bridged by 2 iPr."]}, "run_times": ["search over shapes, conformers and spins, with the learned potential OrbMol-v2, 2 runs (21 to 42 atoms): 90 to 682 s each on 4 vCPUs (AMD EPYC).", "PBE0-D3(BJ) relaxations and vibrations, in the DFT code (42 atoms): 704 s on 16 vCPUs (AMD EPYC).", "single points in four functionals, with PBE0's charges and bond orders, in the DFT code (42 atoms): 530 s on 16 vCPUs (Intel Xeon).", "PBE0-D3(BJ) relaxations and vibrations, in the DFT code (21 atoms): 200 s on 8 vCPUs (AMD EPYC).", "single points in four functionals, with PBE0's charges and bond orders, in the DFT code (21 atoms): 116 s on 8 vCPUs (AMD EPYC).", "CCSD(T) in a triple-zeta basis, and MP2 in a quadruple-zeta one, in the DFT code (42 atoms): 100 s on one H200.", "CCSD(T) in a triple-zeta basis, and MP2 in a quadruple-zeta one, in the DFT code (21 atoms): 332 s on 16 vCPUs (AMD EPYC)."]}